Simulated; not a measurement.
{"formula": "Sr2VO4", "space_group": "Pna2_1", "property": "surface energy and band edges", "of": {"face": "(1 0 0)", "terminations": ["O, with SrO at 0.11 Å beneath it as cut", "O, with Sr at 0.12 Å, SrO at 0.24 Å, SrO at 1.27 Å, VO at 1.55 Å, O at 1.77 Å, O at 2.11 Å, VO at 2.33 Å, SrO at 2.61 Å, SrO at 3.64 Å, Sr at 3.77 Å, O at 3.88 Å, SrO2 at 4.81 Å, V at 5.07 Å, O at 5.35 Å, O at 5.55 Å, V at 5.83 Å and SrO at 6.05 Å beneath it as cut"]}, "method": {"name": "r²SCAN+U (U = 1 eV on V) on a slab, with HSE06 for the band edges that are marked so", "program": "dft", "known_error": "Magnets with a gap are untested, and on ten faces of other crystals ionisation energies were on average 0.8 eV too low in r²SCAN and 0.4 eV off in HSE06, and up to 1.7 and 1.1 too low. No slab in those tests had a U."}, "notes": ["The slab was started in the crystal's magnetic order, and no other was tried at the face.", "The band edges are the crystal's own, and leave out the face's states in the gap, which either side may hold.", "The moments are sizes, for each element's outermost atoms, however deep those lie. Each is within a sphere whose radius is about 0.4 of its atom's shortest bond, so a change in that bond at the face changes the value by that alone.", "The cut breaks 18.7 Sr–O (2.46 to 2.93 Å) and 3.4 V–O (1.78 to 2.37 Å) bonds per nm², for the two new faces together.", "The slab's two sides differ, so its energy and stress are their means, and any pair of numbers is in the order of the terminations.", "The slab is bare and stoichiometric. A learned potential (PET-OMat) chose its cut and starting positions, from which r²SCAN+U relaxed it, with its middle held. A reconstruction may have been missed.", "The remaining notes are on the crystal's structure and ground state.", "r²SCAN+U can choose the wrong magnetic order, or give one to a crystal that really has none.", "A U can give moments to a compound with one d electron that really has none, as it does the metal SrVO₃, and VO₂, whose ions really pair."], "caution": "Some of these results are doubtful; see the notes after them.", "values": {"mean_surface_energy_J_per_m2": 0.9, "ionisation_energy_eV": [3.33, 1.74], "electron_affinity_eV": [2.2, 0.6], "ionisation_energy_hse06_eV": [4.22, 2.69], "electron_affinity_hse06_eV": [1.49, -0.04], "filled_surface_states_above_valence_top_eV": 0.36, "empty_surface_states_below_conduction_bottom_eV": 0.22, "mean_tensile_surface_stress_averaged_over_directions_N_per_m": 0.2, "outer_atoms_move_out_from_slab_middle_A": [{"O": -0.04}, {"O": 0.06}], "moment_within_spheres_of_topmost_atoms_μB": [{"V": 0.03}, {"V": 0.71}], "their_moment_within_spheres_in_the_crystal_μB": [{"V": 0.72}, {"V": 0.7}]}, "structure": {"cell": {"a": 14.03, "b": 5.805, "c": 10.136}, "sites": [["Sr", "4a", 0.0493, 0.2311, 0], ["Sr", "4a", 0.1205, 0.1903, 0.3569], ["Sr", "4a", 0.1301, 0.7292, 0.778], ["Sr", "4a", 0.2049, 0.6919, 0.1333], ["V", "4a", 0.0283, 0.2754, 0.6471], ["V", "4a", 0.2227, 0.6974, 0.4886], ["O", "4a", 0.0273, 0.4695, 0.2174], ["O", "4a", 0.012, 0.0647, 0.7693], ["O", "4a", 0.046, 0.7837, 0.0047], ["O", "4a", 0.1384, 0.3854, 0.5845], ["O", "4a", 0.1222, 0.8641, 0.5362], ["O", "4a", 0.2089, 0.4501, 0.9251], ["O", "4a", 0.1992, 1.14, 0.1315], ["O", "4a", 0.2426, 0.5074, 0.3535]], "relaxed_in": "r²SCAN+U (U = 1 eV on V)", "starting_structure": "a calculated one from the Materials Project", "slab": {"atoms": 112, "thickness_A": 28.1, "surface_cell": {"a": 5.8, "b": 10.14, "gamma": 90.0}}}, "ground_state": {"method": "r²SCAN+U", "program": "dft", "energy_above_hull_meV_per_atom": 8, "magnetic_order": "antiferromagnetic"}, "notes_on_the_results": {"notes": ["Those differ slightly, which adds to the error of any difference between the runs, and can by itself fail a check.", "The ionisation energy lies outside the usual range, so it may be wrong.", "Relaxing moves O atoms by up to 1.6 Å, so the values are of a face that has rearranged, and may no longer end as it was cut.", "The lowest of the face's empty states lies only 0.82 eV under the lower of the two vacuum levels. If it's on that side, it may reach well outside the face.", "In HSE06 the crystal and the slab may have their open shells in different states, so its band edges are less sure.", "In the slab's middle, the orbitals that have a U started from the crystal's own filling. Near its faces they went on from a thinner slab's, which had started from that too. The free atoms were slightly shaken. Some or all of the outer V ions ended in another filling than the crystal's. The outer ions' other fillings weren't searched, and one may lie lower.", "Another cut of this face, which the learned potential puts about as low or lower, wasn't calculated to the end or failed a check.", "The remaining notes are on the crystal's structure and ground state.", "The crystal's relaxation moved far from the starting structure.", "Another structure of this formula, a measured one (COD 1008477) in space group I4/mmm, lies 8 meV per atom below the crystal."]}, "run_times": {"this_property": ["The learned potential PET-OMat, first guess at the structure, which DFT may not use (56 atoms): 15 s on 4 vCPUs (AMD EPYC).", "The learned potential PET-OMat, screening and relaxations of candidate slabs, 7 runs: from 8 s (at most 96 atoms) to 18 min (at most 200 atoms, 11 faces) on 16 vCPUs, summing to 26 min.", "r²SCAN+U single point, 4 runs (168 atoms, spin-polarised, cell with vacuum): from 35 min (4 k-points) to 2.1 h (8 k-points) on 32 vCPUs, summing to 4.8 h.", "r²SCAN+U single point, 21 runs (spin-polarised): from 41 s (56 atoms, 16 k-points) to 15 min (168 atoms, 8 k-points, cell with vacuum) on 16 vCPUs (AMD EPYC), summing to 99 min.", "r²SCAN+U single point, 9 runs (spin-polarised, cell with vacuum): from 12 min (112 atoms, 40 k-points) to 1.8 h (168 atoms, 40 k-points) on 32 vCPUs, summing to 6.8 h.", "r²SCAN+U relaxation in a fixed cell (56 atoms, 6 k-points, spin-polarised, cell with vacuum, 33 steps): 91 min on 16 vCPUs (AMD EPYC).", "r²SCAN+U relaxation in a fixed cell, 11 runs (spin-polarised): from 2.3 min (56 atoms, 24 k-points, 6 steps) to 61 min (168 atoms, 8 k-points, cell with vacuum, 21 steps) on 16 vCPUs (AMD EPYC), summing to 2.6 h.", "r²SCAN+U relaxation in a fixed cell, 4 runs (spin-polarised): from 16 min (56 atoms, 320 k-points, 7 steps) to 68 min (168 atoms, 21 k-points, cell with vacuum, 7 steps) on 32 vCPUs, summing to 2.5 h.", "r²SCAN+U single point with band energies, 3 runs (spin-polarised): from 25 s (56 atoms, 8 k-points, bands at 1 k-point) to 22 min (168 atoms, 10 k-points, bands at 22 k-points, cell with vacuum) on 16 vCPUs (AMD EPYC), summing to 34 min.", "r²SCAN+U single point with band energies (168 atoms, 40 k-points, bands at 22 k-points, spin-polarised, cell with vacuum): 33 min on 32 vCPUs (AMD EPYC).", "HSE06 single point with band energies (56 atoms, 8 k-points, bands at 2 k-points, spin-polarised): 2.4 min on 32 vCPUs (AMD EPYC).", "HSE06 single point (56 atoms, 6 k-points, spin-polarised, cell with vacuum): 1.8 h on 16 vCPUs (AMD EPYC).", "HSE06 single point, 2 runs (112 atoms, spin-polarised, cell with vacuum): 5.7 h (6 k-points) and 10 h (8 k-points) on 32 vCPUs (Intel Xeon).", "r²SCAN+U single point, with its SCF unconverged, 2 runs (168 atoms, 8 k-points, spin-polarised, cell with vacuum): 52 to 62 min each on 32 vCPUs (AMD EPYC).", "r²SCAN+U single point, out of memory, 3 runs (168 atoms, spin-polarised, cell with vacuum): from 24 s (8 k-points) to 44 s (40 k-points) on 32 vCPUs, summing to 1.7 min.", "HSE06 single point, with its SCF unconverged (112 atoms, 8 k-points, spin-polarised, cell with vacuum): 42 min on 32 vCPUs (Intel Xeon).", "Together these used 1205 vCPU-hours.", "These runs were for 7 cuts of its faces together."]}}